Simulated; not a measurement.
{"formula": "CaFeIn5", "space_group": "P4/mmm", "property": "orbital make-up of the electronic states", "method": {"name": "r²SCAN, with Löwdin's projections of the states", "program": "our DFT code", "known_error": "In our tests on 61 crystals, our DFT code and VASP agreed within 0.05 eV on a centre and 1 point on a share nine times in ten, but another choice of orbitals often changes a share by 10 to 60% of itself, and typically moves a centre by 0.1 eV, or by 0.3 for an early metal's d and 0.7 for a metal's p."}, "notes": ["Our DFT code projects the states on free atoms' orbitals, made orthogonal by Löwdin's method, and our own script averages over energy, so counts and shares are approximate.", "A shell's centre is the mean energy of the middle 80% of its filled states, over all its element's atoms, and its marks are the means around their 10% and 90% points. Its count includes its share of the bonds, so a formally empty shell has one too.", "Energies are from the Fermi level, and states are counted down to −12 eV, or −17 for In 5s and In 5p. A shell may have gaps between its marks, so its centre is a mean and needn't be a level. Weight in a distant band can pull a mark far out, and the centre too.", "Densities of states are of both spins, and are converged to about 5%, except beside narrow peaks and in dips. Those at the Fermi level are averaged over about 0.1 eV, so beside a steep edge they take in its tail.", "The rest of the states lies in shells that aren't named, such as most elements' outer s, or in no orbital, as between the atoms. Most metals' empty p shells aren't projected on, so their neighbours' counts and shares take in part of that weight.", "The empty d shell of Ca is projected on for the shares, and not for the counts.", "The d shell of Ca is wide enough to take in part of the neighbours' states, so its weight at the Fermi level can be too high.", "These states are calculated without spin–orbit coupling, which would split In 5p.", "The remaining notes are on the crystal's structure and ground state.", "r²SCAN puts the magnetic metals Cr, Fe and Co too low in energy beside many of their compounds, so one that has been made can seem unstable, most of all where that element is among its competing phases.", "r²SCAN can give a metal moments that are too large, or that the real one lacks, and can choose the wrong order."], "structure": {"cell": {"a": 4.658, "c": 7.592}, "sites": [["Ca", "1a", 0, 0, 0], ["Fe", "1b", 0, 0, 0.5], ["In", "1c", 0.5, 0.5, 0], ["In", "4i", 0, 0.5, 0.3035]], "relaxed_in": "r²SCAN", "starting_structure": "a calculated one from the Alexandria database"}, "values": {"filled_shells": {"Fe 3d": {"electrons_per_atom": 6.7, "centre_eV": -2.68, "lower_mark_eV": -4.0, "upper_mark_eV": -0.7}, "In 5s": {"electrons_per_atom": 1.2, "centre_eV": -5.45, "lower_mark_eV": -8.4, "upper_mark_eV": -1.7}, "In 5p": {"electrons_per_atom": 2.2, "centre_eV": -3.0, "lower_mark_eV": -7.1, "upper_mark_eV": -0.6}}, "states_at_the_fermi_level_per_eV_per_atom": 0.46, "mean_states_per_eV_per_atom_in_ranges_from_the_fermi_level": {"−1.5 to 0 eV": 0.54, "−0.3 to 0 eV": 0.46, "0 to 0.3 eV": 0.48, "0 to 1.5 eV": 0.51}, "shares_at_the_fermi_level_percent": {"In 5p": 42, "Fe 3d": 34, "In 5s": 11, "Ca 3d": 10, "the rest": 4}, "states_at_the_fermi_level_per_eV_per_atom_of_its_element": {"Ca 3d": 0.31, "Fe 3d": 1.08, "In 5s": 0.071, "In 5p": 0.27}}, "ground_state": {"method": "r²SCAN", "program": "our DFT code", "energy_above_hull_meV_per_atom": 68, "magnetic_order": "antiferromagnetic"}, "notes_on_the_results": {"notes": ["Within 1.5 eV of the Fermi level the density of states, per eV and atom and averaged over about 0.1 eV, is highest (0.63) at −1.05 eV. Within 1.5 eV of the Fermi level it is lowest (0.39) at −0.45 eV."]}, "run_times": {"this_property": ["Our DFT code, r²SCAN single point with density of states, 2 runs (14 atoms, 180 k-points, 900-point k-mesh for the density of states, spin-polarised): 32 to 42 s each on 16 vCPUs (AMD EPYC).", "Of these, the runs added for the analysis of the shells (methods run: r²SCAN) used 8.5 vCPU-minutes.", "Of these, the runs added for the analysis of the Fermi level (methods run: r²SCAN) used 11 vCPU-minutes.", "A calculation may also rest on runs that weren't added for it."]}}